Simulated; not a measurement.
{"formula": "TiTa(PO4)3", "space_group": "R3c", "property": "piezoelectric response", "method": {"name": "r²SCAN, from the Berry phases and stresses of strained cells, the Born charges and the vibrations at Γ, at 0 K", "program": "dft", "known_error": "In our tests of r²SCAN on three crystals like wurtzite, d₃₃ was 2 to 20% from the measured one, and a soft crystal's coefficients, or those whose electrons' and atoms' parts largely cancel, can be much further off."}, "notes": ["The coefficients are the independent ones of one domain, in Voigt's notation, with x along a and y in the plane of a and b. e is for a held strain, and d for a free crystal. Both change sign in the inverted crystal.", "The values leave out spin–orbit coupling.", "The remaining notes are on the crystal's structure and ground state.", "In a wide-gap oxide of Ti, V, Nb, Ta, Mo or W, the gap in r²SCAN is typically 0 to 15% below the measured edge of absorption, by our tests."], "caution": "Some of these results are doubtful; see the notes after them.", "structure": {"cell": {"a": 8.615, "c": 22.071}, "sites": [["Ti", "6a", 0, 0, 0.002], ["Ta", "6a", 0, 0, 0.2195], ["P", "18b", 0.0071, 0.2853, 0.1095], ["O", "18b", 0.0341, 0.1984, 0.054], ["O", "18b", 0.0286, 0.2011, 0.7679], ["O", "18b", 0.1656, 0.4698, 0.8327], ["O", "18b", 0.1692, 0.4693, 0.1195]], "relaxed_in": "r²SCAN", "starting_structure": "a calculated one from the Materials Project"}, "values": {"largest_longitudinal_e_C_per_m2": 0.07, "largest_longitudinal_d_pC_per_N": 1.4, "largest_shear_d_pC_per_N": 1.4, "size_of_hydrostatic_d_pC_per_N": 1.0, "largest_longitudinal_g_mV_m_per_N": 14.4, "largest_thickness_coupling_k2_percent": 0.1, "largest_shear_thickness_coupling_k2_percent": 0.1, "largest_clamped_film_e31f_C_per_m2": 0.06, "largest_harvesting_figure_GPa": 0.03, "e_C_per_m2": {"e15": 0.02, "e22": 0.03, "e31": -0.04, "e33": -0.07}, "d_pC_per_N": {"d15": 0.2, "d22": 0.2, "d31": 0.2, "d33": -1.4}, "elastic_constants_GPa": {"C11": 241, "C12": 115, "C13": 88.4, "C33": 79.1, "C44": 52.6, "C14": -11.2}}, "ground_state": {"method": "r²SCAN", "program": "dft", "energy_above_hull_meV_per_atom": 0, "magnetic_order": "none"}, "notes_on_the_results": {"notes": ["The longitudinal e is largest in size along c, at −0.07 C/m². Of that, 0.00 comes from the electrons with the atoms held, and −0.07 from the atoms' shifts, to which the vibration at 1059 cm⁻¹ (58% O and 41% P, by kinetic energy) gives −0.44.", "A plate's most nearly longitudinal thickness vibration has a coupling k² of up to 0.1%, with the plate's normal along c. Along it, the static permittivity with the cell held is 11.1, and the stiffness against stretching is 79 GPa. A shear thickness vibration's k² is up to 0.1%, with the normal along (x, y, z) = (0.00, 0.44, 0.90). Its motion is along (x, y, z) = (0.00, −0.63, 0.78), with an e of 0.04 C/m² in size and a stiffness at zero field of 26.7 GPa. The static permittivity along that normal is 11.3.", "In a film that its substrate holds in the plane, the transverse coefficient e₃₁,f, which is the charge on its faces for a stretch in the plane, is up to 0.06 C/m² in size, with the film's normal along (x, y, z) = (0.28, 0.66, 0.69). With that normal, e₃₁,f is −0.06 C/m² for a stretch along (x, y, z) = (−0.55, −0.48, 0.68), against −0.01 for one across that. Of the −0.06, 0.00 comes from the electrons with the atoms held, and −0.06 from the atoms' shifts, to which the vibration at 1059 cm⁻¹ (58% O and 41% P, by kinetic energy) gives −0.24. The harvesting figure e₃₁,f²/ε is under 0.1 GPa.", "In size, the largest longitudinal d is 1.4 pC/N, along c. The largest voltage coefficient g of a plate with electrodes on its faces, which is d over the free crystal's permittivity, both along its normal, is 14.4 mV m/N, along c. The largest shear coefficient of any cut is 1.4 pC/N in size, with the field along (x, y, z) = (0.00, 0.58, 0.81), and the shear in a plane that contains the field. The hydrostatic coefficient, which is the polarisation that an equal pressure on all sides gives, is 1.0 pC/N in size. For a field along the polar axis, in whichever sense gives the larger result, the least of the three principal strain coefficients is −0.2 pC/N. That is no further from zero than its error of 0.8 pC/N, so its sign isn't settled.", "No total e here reaches 0.1 C/m², and two programs' values can differ by 0.02 C/m², so e and the figures that follow from it are rough."]}, "run_times": {"this_property": ["r²SCAN DFPT Γ-point phonons, permittivity and Born charges with their ground state (34 atoms, 25 k-points, further k-points of its own for the field's response): 2.6 min on 16 vCPUs (Intel Xeon).", "r²SCAN single point with Berry-phase polarisation, 5 runs (34 atoms, 3×3×3 k-mesh): 25 to 56 s each on 4 vCPUs, summing to 3.7 min.", "Together these used 56 vCPU-minutes."]}}